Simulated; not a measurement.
{"step": "CFO* → CO* + F*", "face": "Rh(100)", "about": "Part of a network of reactions for the thermal atomic layer deposition of Rh on itself. The slab was cut from the crystal at rev-vdW-DF2's lattice (a = 3.811 Å), and is 7.6 Å thick, with its lowest 60% of atoms held. In rev-vdW-DF2 its surface energy is 14% above that of the lowest face that was tried, (111). In rev-vdW-DF2's tests of this slab with Cl, CO and an adatom, a finer k-mesh than the energies' moved an energy of adsorption by up to 0.01 eV (0.6%), a wider cell (where the site was the same) by 0.007 eV (0.4%), and more held layers by 0.02 eV (1.1%), where the percentages are of those energies' mean size.", "method": "Plane-wave PAW DFT in our DFT code. rev-vdW-DF2 made the structures and vibrations, from starts that learned potentials proposed, and r²SCAN+rVV10, optB88-vdW and RPBE are single points on those structures. optB88-vdW is close kin to rev-vdW-DF2, so their agreement shows little, and RPBE has no dispersion, so it binds large fragments too weakly. A star marks what is adsorbed. Each fragment is alone in its cell on a clean face, where a film that grows is crowded and rough. Energies are electronic, with no zero-point energy unless they say so. The slab is Rh80, with its lowest 48 atoms held, in a cell of 1.16 nm² by 22.5 Å, with a dipole correction. Its k-mesh is 2×2 shifted for structures and 3×3 for energies, which are extrapolated from a Gaussian smearing of 0.2 eV. Each energy had a search for lower electronic states. rev-vdW-DF2's also tested for a magnet, and the other methods have spin only where it found one. Wavenumbers are with the slab held still, so by the reduced mass the stretch of a bond to one of its atoms is too low, by up to about half where that atom is much the lighter. Reactants and products are each at their lowest found, and apart, from runs that aren't among those timed here. Atoms count as bonded within 1.22 times the sum of their covalent radii plus 0.1 Å, and hollows of different stacking aren't told apart.", "search": "The learned potential PET-MAD began 18 scans and 40 guesses with the bonds half made, and refined the lowest, which it also tried at 24 other places. Another learned potential climbed from 32 copies of the lowest tops. DFT tried 4 of the lowest paths, and a lower one may exist. Moves between sites and conformers are taken to be faster than the step. One calculator jumped between all these structures, which is the likely cause of any warning on its trajectory's energy.", "known_errors": ["Against 15 barriers of small molecules on Ru, Rh, Ir and NiAl, derived from measurements (three are those of functionals that match molecular beams, one of them RPBE), the mean absolute error was 0.41 eV (46% of the mean size) in rev-vdW-DF2, 0.50 (55%) in r²SCAN+rVV10, 0.35 (39%) in optB88-vdW and 0.16 (18%) in RPBE. On average rev-vdW-DF2 put the 7 from the gas 0.56 eV (77%) too low, the 5 splittings on the surface 0.29 eV (31%) too low and the 3 recombinations 0.28 eV (22%) too high. In rev-vdW-DF2, 29 differences between them of over 0.2 eV (0.87 on average) were 58% off, and 86% had the right sign. So rev-vdW-DF2 missed our pass mark (0.2 eV and 25%, with differences under 50% off and 85% right in sign). RPBE met it. Trends between faces are barely tested. No measured case had a halogen, a precursor or a large ligand, or was on Mo or a silicide.", "A random 162 steps were searched again on PET-MAD alone, about three times as hard and from another seed. In rev-vdW-DF2 its top was over 0.1 eV lower (about 14% of a typical barrier) in 24, and that much higher in 11. Only 10 of the lower ones were converged saddles that lead to the products, and those were at most 0.5 eV lower.", "As a test of the program alone, VASP made r²SCAN+rVV10 single points on the same structures for 1099 steps of smaller fragments without spin. Its barriers differed from our DFT code's by a mean 0.004 eV (0.6% of their mean size), and by at most 0.03."], "outcome": "The top is a saddle that was converged on DFT's forces, with a negative curvature along its mode. DFT relaxations from its two sides gave the structures before and after it. Those could stop at 0.05 eV/Å, so either may be a shelf and no true minimum. The saddle's mode hardly changes the reacting C–F distance, so it's mainly another motion, such as a turn, a slide or an approach to the slab.", "top_above_the_reactants_eV": {"rev-vdW-DF2": 0.52, "r²SCAN+rVV10": 0.64, "optB88-vdW": 0.45, "RPBE": 0.21, "range": "0.43 eV, 95% of their mean size (0.19 eV without RPBE)"}, "reaction_energy_eV": {"rev-vdW-DF2": -0.74, "r²SCAN+rVV10": -0.8, "optB88-vdW": -0.83, "RPBE": -0.92, "range": "0.18 eV, 22% of their mean size (0.09 eV without RPBE)", "signs": "agree"}, "rates": {"about": "By transition-state theory, at kT/h over the highest in free energy of the top and the two sides, with no tunnelling, diffusion or count of equivalent paths. Where two fragments meet, a constant is per site, and is to be multiplied by both coverages. The adsorbate's atoms vibrate harmonically on a rigid slab, with imaginary modes and those under 50 cm⁻¹ raised to that, which understates the entropy of what is loosely bound.", "°C": [200, 300, 400], "forward": {"rev-vdW-DF2_zero_point_change_to_the_top_eV": -0.01, "rev-vdW-DF2_prefactor_over_the_top_at_300_°C_per_s": "4.7e+13", "log10_rate_constant_per_s": {"rev-vdW-DF2": [8.1, 9.1, 9.9], "r²SCAN+rVV10": [6.9, 8.1, 9.0], "optB88-vdW": [8.9, 9.8, 10.4], "RPBE": [11.5, 11.9, 12.2], "range": [4.6, 3.8, 3.2], "range_without_RPBE": [2.0, 1.7, 1.4]}}, "backward": {"rev-vdW-DF2_zero_point_change_to_the_top_eV": 0.02, "rev-vdW-DF2_prefactor_over_the_top_at_300_°C_per_s": "3.3e+12", "log10_rate_constant_per_s": {"rev-vdW-DF2": [-1.1, 1.2, 2.9], "r²SCAN+rVV10": [-3.1, -0.4, 1.5], "optB88-vdW": [-1.4, 1.0, 2.7], "RPBE": [0.3, 2.4, 3.9], "range": [3.4, 2.8, 2.4], "range_without_RPBE": [2.0, 1.6, 1.4]}}}, "in_rev-vdW-DF2": {"apart": {"CFO*": "O to 2 Rh; C to 2 Rh", "CO*": "C to 2 Rh", "F*": "F to 2 Rh"}, "along_the_path": {"before": {"eV_against_the_top_on_the_structures_mesh": -0.32, "parting_C2–F3_Å": 1.35, "bonded": "O to 1 Rh; C to 1 Rh"}, "top": {"eV_against_the_top_on_the_structures_mesh": 0.0, "parting_C2–F3_Å": 1.43, "bonded": "C to 1 Rh"}, "after": {"eV_against_the_top_on_the_structures_mesh": -1.13, "parting_C2–F3_Å": 4.47, "bonded": "C to 1 Rh; F to 2 Rh"}}, "at_the_top": {"bonds_to_the_slab_Å": {"C2–Rh(s)": [1.97]}, "own_bonds_Å": {"O1–C2": 1.19, "C2–F3": 1.43}, "bader_charge_e": -0.37, "bader_charges_e": {"O1": -1.1, "C2": 1.33, "F3": -0.6}, "work_function_eV": {"clean": 5.37, "with_it": 5.87}, "d_band_centre_of_the_bonded_atoms_when_clean_eV": -1.69, "largest_move_of_a_slab_atom_Å": 0.06, "wavenumbers_cm-1": "35i 25 56 199 269 446 582 774 1735", "structure_Å": "O1 0.00 0.00 2.84; C2 -0.01 0.87 2.03; F3 -0.01 2.22 2.48; Rh(s) -0.04 0.76 0.05"}}, "run_times": ["a search for a fragment's poses with the learned potential PET-MAD (83 atoms): 449 s on 16 vCPUs (AMD EPYC).", "a search for a step's saddles with the learned potential PET-MAD (83 atoms): 1,360 s on 16 vCPUs (Intel Xeon).", "rev-vdW-DF2 search for a saddle and its ends in our DFT code, with the learned potential PET-MAD choosing the steps, 2 runs (83 atoms): 654 to 2,239 s each on 16 vCPUs (Intel Xeon).", "rev-vdW-DF2 relaxation of a slab in our DFT code (80 atoms): 67 s on 16 vCPUs (Intel Xeon).", "rev-vdW-DF2 single point on a slab in our DFT code, with a search for lower electronic states, 3 runs (80 to 83 atoms): 26 to 531 s each on 16 vCPUs (AMD EPYC, Intel Xeon).", "r²SCAN+rVV10 single point on a slab in our DFT code, with a search for lower electronic states, 2 runs (80 to 83 atoms): 226 to 309 s each on 16 vCPUs (Intel Xeon).", "optB88-vdW single point on a slab in our DFT code, with a search for lower electronic states, 2 runs (80 to 83 atoms): 63 to 98 s each on 16 vCPUs (AMD EPYC, Intel Xeon).", "RPBE single point on a slab in our DFT code, with a search for lower electronic states, 2 runs (80 to 83 atoms): 41 to 133 s each on 16 vCPUs (Intel Xeon).", "searches for saddles and their ends with a learned potential, and not DFT (83 atoms): 21 s on one shared H100.", "rev-vdW-DF2 force constants of an adsorbate by finite differences in our DFT code (83 atoms): 396 s on 16 vCPUs (Intel Xeon)."]}